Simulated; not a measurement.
{"formula": "Ba4Au2AsP", "space_group": "P2/m", "property": "phonon spectrum", "method": {"name": "harmonic phonons by finite displacements in r²SCAN+rVV10", "program": "The DFT code for the forces and phonopy 4.13 for the interpolation, with our own scripts for the force constants and sums", "known_error": "In our tests of r²SCAN on insulators without moments, the highest optical frequency at Γ, without any longitudinal shift, was typically 1.3% from the measured one (91 crystals) and the entropy at 298 K 1.2% (62), with nine in ten within about 6 and 4%, but one soft polar mode was 30% too low."}, "notes": ["The force constants are from frozen waves at 8 distinct wavevectors, on a superlattice that is at least 9 Å across.", "The LO–TO splitting is from Born charges and ε∞ found by perturbation theory with r²SCAN.", "The optical frequencies at Γ are without the shift of the longitudinal modes.", "On a superlattice under 10 Å across the displacements may be off by 5% or more, since it has few of the long waves on which they rest.", "The sums over the modes are given whether or not the crystal survives to each temperature, and leave out anharmonicity and thermal expansion.", "An instability between the calculated wavevectors could be missed, as could a weak one to a uniform strain.", "The Debye temperature is that of a Debye spectrum with the same mean frequency, and can lie far from the usual one, which rests on the sound waves.", "The dispersion's lines are in the reciprocal axes of the conventional cell, and run from Γ up to the wave that doubles the primitive cell. A point with * is interpolated, which is least sure for the lowest branches, and can make a real mode imaginary. At ζ = 0 the longitudinal modes have their shift for that direction. On a superlattice under 10 Å across, a low mode with * can be off by half or more, as one was in our test of HfVGe.", "Wavevectors q are in the reciprocal axes of the conventional cell.", "The values leave out spin–orbit coupling.", "The remaining notes are on the crystal's structure and ground state.", "With spin–orbit coupling a gap in r²SCAN+rVV10 is usually too narrow, so it needn't be nearer the real one than the gap without."], "caution": "The crystal's structure or ground state is in some doubt; see the notes after the results.", "structure": {"cell": {"a": 7.964, "b": 4.74, "c": 8.211, "beta": 110.1}, "sites": [["Ba", "2m", 0.2737, 0, 0.7541], ["Ba", "2n", 0.2749, 0.5, 0.2619], ["Au", "1a", 0, 0, 0], ["Au", "1f", 0, 0.5, 0.5], ["As", "1e", 0.5, 0.5, 0], ["P", "1g", 0.5, 0, 0.5]], "relaxed_in": "r²SCAN+rVV10", "starting_structure": "a calculated one from the Alexandria database"}, "values": {"has_imaginary_modes": false, "highest_frequency_cm-1": 224, "optical_frequencies_at_gamma_cm-1": [24, 34, 45, 58, 58, 64, 65, 66, 72, 76, 81, 81, 89, 114, 116, 121, 127, 134, 174, 179, 199], "highest_longitudinal_frequency_at_gamma_cm-1": 224, "frequencies_at_zone_boundary_cm-1": {"q = (1/2, 0, 1/2)": [18, 19, 27, 27, 37, 39, 61, 62, 62, 62, 70, 71, 74, 80, 95, 98, 106, 107, 128, 133, 146, 175, 190, 211], "q = (1/2, 1/2, 1/2)": [23, 26, 34, 35, 45, 46, 64, 65, 66, 66, 71, 73, 78, 79, 88, 90, 114, 117, 118, 132, 138, 159, 191, 209], "q = (0, 1/2, 0)": [33, 36, 42, 43, 43, 43, 62, 64, 72, 74, 79, 80, 83, 83, 85, 89, 103, 105, 119, 134, 146, 161, 190, 214], "q = (0, 0, 1/2)": [37, 37, 38, 39, 44, 45, 49, 50, 51, 52, 69, 74, 77, 83, 84, 89, 106, 108, 126, 128, 161, 176, 183, 224], "q = (1/2, 1/2, 0)": [37, 40, 40, 43, 45, 45, 50, 55, 73, 75, 77, 77, 80, 84, 86, 93, 101, 104, 118, 138, 145, 160, 192, 213], "q = (1/2, 0, 0)": [38, 39, 40, 40, 40, 45, 46, 48, 49, 58, 69, 76, 79, 83, 84, 86, 103, 113, 128, 128, 138, 176, 203, 210], "q = (0, 1/2, 1/2)": [39, 39, 44, 45, 47, 49, 57, 59, 66, 70, 75, 77, 83, 84, 86, 88, 102, 105, 122, 132, 139, 162, 195, 215]}, "dispersion_cm-1": {"(ζ, 0, 0)": {"ζ = 0": [0, 0, 0, 25, 34, 45, 58, 58, 64, 66, 66, 72, 76, 81, 81, 89, 114, 116, 126, 127, 135, 174, 198, 207], "ζ = 1/8*": [10, 11, 13, 28, 35, 45, 57, 57, 64, 65, 65, 73, 76, 81, 81, 88, 114, 115, 126, 128, 135, 175, 199, 208], "ζ = 1/4*": [21, 21, 26, 36, 36, 46, 53, 53, 61, 62, 66, 74, 78, 82, 82, 87, 110, 114, 127, 128, 136, 175, 201, 208], "ζ = 3/8*": [31, 31, 37, 38, 43, 46, 47, 48, 55, 59, 68, 75, 79, 83, 83, 87, 106, 113, 127, 128, 137, 176, 202, 209], "ζ = 1/2": [38, 39, 40, 40, 40, 45, 46, 48, 49, 58, 69, 76, 79, 83, 84, 86, 103, 113, 128, 128, 138, 176, 203, 210]}, "(0, ζ, 0)": {"ζ = 0": [0, 0, 0, 24, 34, 45, 58, 59, 64, 65, 66, 72, 76, 81, 81, 89, 114, 116, 121, 134, 138, 179, 199, 211], "ζ = 1/8*": [12, 19, 26, 30, 40, 45, 58, 60, 60, 63, 70, 76, 77, 82, 83, 88, 112, 114, 121, 134, 140, 177, 197, 211], "ζ = 1/4*": [23, 37, 41, 41, 43, 44, 52, 56, 63, 64, 77, 78, 83, 85, 86, 87, 104, 108, 120, 134, 144, 171, 193, 213], "ζ = 3/8*": [30, 39, 42, 44, 44, 45, 55, 60, 67, 74, 77, 80, 82, 85, 88, 93, 99, 105, 119, 134, 146, 164, 191, 214], "ζ = 1/2": [33, 36, 42, 43, 43, 43, 62, 64, 72, 74, 79, 80, 83, 83, 85, 89, 103, 105, 119, 134, 146, 161, 190, 214]}, "(0, 0, ζ)": {"ζ = 0": [0, 0, 0, 24, 34, 45, 58, 59, 64, 65, 66, 72, 76, 81, 81, 89, 114, 116, 121, 127, 155, 174, 180, 223], "ζ = 1/8*": [10, 11, 15, 28, 35, 45, 58, 60, 62, 63, 64, 74, 76, 81, 82, 90, 113, 115, 122, 127, 156, 174, 180, 223], "ζ = 1/4*": [20, 21, 28, 34, 37, 45, 55, 57, 58, 60, 61, 75, 77, 82, 83, 91, 109, 112, 124, 128, 158, 175, 181, 224], "ζ = 3/8*": [29, 31, 39, 39, 41, 44, 51, 52, 53, 56, 65, 76, 76, 83, 84, 90, 106, 110, 126, 128, 160, 175, 183, 224], "ζ = 1/2": [37, 37, 38, 39, 44, 45, 49, 50, 51, 52, 69, 74, 77, 83, 84, 89, 106, 108, 126, 128, 161, 176, 183, 224]}}, "density_of_states": {"bin_width_cm-1": 20, "percent_of_modes": [1, 13, 20, 20, 14, 9, 9, 3, 3, 5, 4, 0]}, "mean_frequency_cm-1": 89, "mean_frequency_by_element_cm-1": {"Ba": 81, "Au": 46, "As": 116, "P": 180}, "debye_temperature_of_the_mean_frequency_K": 171, "widest_gap_cm-1": 0, "zero_point_energy_meV_per_atom": 16.6, "vibrational_free_energy_meV_per_atom": {"50 K": 14, "100 K": 5, "200 K": -30, "298 K": -76, "600 K": -263, "1000 K": -571}, "vibrational_entropy_J_per_K_mol_atoms": {"50 K": 11.7, "100 K": 24.6, "200 K": 40.4, "298 K": 50.1, "600 K": 67.3, "1000 K": 80.1}, "isochoric_heat_capacity_J_per_K_mol_atoms": {"50 K": 15.4, "100 K": 21.3, "200 K": 23.9, "298 K": 24.5, "600 K": 24.8, "1000 K": 24.9}, "isochoric_specific_heat_at_298_K_J_per_g_K": 0.186, "mean_on_site_force_constant_N_per_m": {"Ba": 61, "Au": 27, "As": 65, "P": 62}, "rms_displacement_along_one_axis_at_298_K_Å": {"Ba": 0.122, "Au": 0.152, "As": 0.127, "P": 0.126}, "rms_displacement_along_one_axis_at_0_K_Å": {"Ba": 0.042, "Au": 0.045, "As": 0.049, "P": 0.059}, "rms_displacement_by_axis_at_298_K_Å": {"Ba": {"a": 0.126, "b": 0.118, "c": 0.122}, "Au": {"a": 0.148, "b": 0.152, "c": 0.157}, "As": {"a": 0.15, "b": 0.112, "c": 0.114}, "P": {"a": 0.145, "b": 0.112, "c": 0.115}}}, "ground_state": {"method": "r²SCAN+rVV10", "program": "dft", "energy_above_hull_meV_per_atom": 90, "magnetic_order": "none"}, "notes_on_the_results": {"notes": ["The zone's boundary is listed only where a wave doubles the cell. The softest mode there has 44% of its kinetic energy on Au, 43% on Ba and 13% on As. Au moves furthest.", "The spectrum has no gap wider than 6 cm⁻¹.", "The remaining notes are on the crystal's structure and ground state.", "At its size, the gap in r²SCAN+rVV10 is typically 20 to 40% too narrow, by our tests, and can be under half the real one."]}, "run_times": {"this_property": ["r²SCAN+rVV10 single point, 77 runs: from 15 s (8 atoms, 256 k-points) to 1.8 min (16 atoms, 128 k-points) on 16 vCPUs, summing to 49 min.", "r²SCAN DFPT permittivity and Born charges with their ground state (8 atoms, 140 k-points, further k-points of its own for the field's response): 53 s on 16 vCPUs (AMD EPYC).", "phonopy, phonon spectrum and thermal properties from given force constants (8 atoms): 2 s on 4 vCPUs (AMD EPYC).", "phonopy, phonon density of states from given force constants (8 atoms): 1 s on 4 vCPUs (AMD EPYC).", "phonopy, phonon dispersion from given force constants (8 atoms): 2 s on 4 vCPUs (AMD EPYC).", "Together these used 13 vCPU-hours."]}}